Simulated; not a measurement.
{"formula": "Hf4RuIr3", "space_group": "I4/mmm", "property": "electric field gradients and quadrupole couplings", "method": {"name": "r²SCAN", "program": "dft", "known_error": "These runs use's own PAW data, which differ from the ground state's."}, "notes": ["The gradients are for atoms at rest. Vzz is the tensor's principal value of largest size. A coupling is the size of eQVzz/h, for the isotope's tabulated quadrupole moment Q (Stone, IAEA, INDC(NDS)-0833, 2021). A site's number counts its element's sites in the structure's order.", "Spin–orbit coupling is left out, which can move the gradients at and beside Hf and Ir. In our tests it moved some heavy elements' by next to nothing, and Bi's in Bi₂Se₃ by over half."], "caution": "Some of these results are doubtful; see the notes after them.", "values": {"sites": {"Hf": {"Vzz_1e21_V_per_m2": 9.5, "asymmetry": 0.85, "isotope": "177Hf", "quadrupole_coupling_size_MHz": 774, "highest_NQR_line_MHz": 153}, "Ru": {"Vzz_1e21_V_per_m2": 0.74, "asymmetry": 0.0, "isotope": "101Ru", "quadrupole_coupling_size_MHz": 8.25, "highest_NQR_line_MHz": 2.48}, "Ir1": {"Vzz_1e21_V_per_m2": 9.28, "asymmetry": 0.0, "Vzz_axis": "along c", "isotope": "191Ir", "quadrupole_coupling_size_MHz": 183, "highest_NQR_line_MHz": 91.6}, "Ir2": {"Vzz_1e21_V_per_m2": -9.17, "asymmetry": 0.0, "Vzz_axis": "along c", "isotope": "191Ir", "quadrupole_coupling_size_MHz": 181, "highest_NQR_line_MHz": 90.5}}}, "structure": {"cell": {"a": 4.506, "c": 13.685}, "sites": [["Hf", "8g", 0, 0.5, 0.1243], ["Ru", "2a", 0, 0, 0], ["Ir", "2b", 0, 0, 0.5], ["Ir", "4e", 0, 0, 0.2361]], "relaxed_in": "r²SCAN", "starting_structure": "a calculated one from the Alexandria database"}, "ground_state": {"method": "r²SCAN", "program": "dft", "energy_above_hull_meV_per_atom": 74, "magnetic_order": "none"}, "notes_on_the_results": {"notes": ["By Löwdin's projections in the DFT code, Ir1's d orbitals hold 7.99 electrons, and dxy + dx²−y² − (dxz + dyz)/2 − dz² is −0.14, with z along the axis of Vzz; Ir2's d orbitals hold 7.99 electrons, and dxy + dx²−y² − (dxz + dyz)/2 − dz² is −0.05, with z along the axis of Vzz. These counts move charge from anions to cations, so they compare only between sites with like neighbours, and to about 0.03 electron. A positive imbalance makes Vzz more positive, but uneven p orbitals, which aren't counted, often outweigh it.", "The gradient at Ir1 and Ir2 is less sure than the known error says.", "At Hf and Ru, a coarser mesh of k-points may change the gradient by up to a quarter, or by 0.04 × 10²¹ V/m² where it is small.", "Where the asymmetry is near 1, Vzz's sign and axis say little."]}, "run_times": {"this_property": ["r²SCAN single point with electric field gradients (8 atoms, 3,087 k-points): 2.8 min on 4 vCPUs (Intel Xeon).", "r²SCAN single point with electric field gradients on a coarser k-mesh as a check (8 atoms, 1,600 k-points): 89 s on 4 vCPUs (Intel Xeon).", "r²SCAN single point (8 atoms, 800 k-points): 43 s on 4 vCPUs (Intel Xeon).", "Together these used 20 vCPU-minutes."]}}